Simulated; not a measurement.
{"material": "amorphous Si₀.₉Al₀.₁O₁.₉₅ on GaN", "family": "amorphous insulators on GaN and silicon carbide", "design": {"channel": "GaN", "host": "Si", "guest": "Al", "share": 0.1, "nitrogen": 0}, "what": "one cell of amorphous Si₀.₉Al₀.₁O₁.₉₅", "formula": "Al4O78Si36", "method": "Quenched from the melt with the learned potential PET-MAD, which also gave the vibrations, and relaxed with its cell in r²SCAN (our DFT code). The gap with vibrations is from one snapshot, so its difference from the gap at rest is noisy. A gap is at Γ. It passes over one filled level for every 20 anions, and up to as many empty ones that are spread over fewer than ten atoms. The optical permittivity is from r²SCAN in VASP.", "check_against_measurements": {"summary": "Barriers for holes were compared with 18 photoemission values from three groups, mostly of simple oxides on GaN. A change of insulator within one group's values was 0.63 eV off, against 1.03 eV for predicting no change, but among the metal oxides alone it was hardly better than predicting no change. Barriers for electrons failed the same check (1.6 eV off, no better than no change), and oxynitrides, the interface's own dipole and the other properties are unchecked.", "properties": {"barrier for holes": {"bar": "missed, with an error in a change of 0.63 eV, where 0.5 was allowed and predicting no change gives 1.03", "least_change_taken_as_resolved": "0.65 eV"}}, "failed": {"barrier for electrons": "an error in a change of 1.63 eV, against a bar of 0.50 and 1.60 for predicting no change"}}, "caveats": ["The hybrid's gaps of these glasses can miss those of real films by about 2 eV either way. Silica's is 9.9 eV against a measured 8.9 (Afanas'ev and Stesmans, 2000), and MgO's barriers on GaN are 2.3 eV for holes and 0.1 for electrons, against a measured 1.2 and 2.8 (Supardan and colleagues, 2019)."], "caution": "Some of these results are doubtful; see the notes after them.", "quench_ps": 13.8, "partly_crystallised": false, "density_g_cm3": 2.116, "optical_permittivity_zz": 2.08, "gap_ev": {"r2scan": 5.355, "hse06": 6.447, "dielectric_dependent_pbe0": 9.572, "dielectric_dependent_pbe0_with_vibrations": 9.475}, "cations": {"Al": {"anions_around": 3.5, "median_bond_angstrom": 1.725}, "Si": {"anions_around": 3.972, "median_bond_angstrom": 1.619}}, "largest_force_left_ev_angstrom": 0.051, "structure_from_learned_potential": {"lattice_angstrom": [[12.281, 0.0, 0.0], [0.0, 12.281, 0.0], [0.0, 0.0, 12.281]], "sites_fractional": [["O", 0.9304, 0.9531, 0.5309], ["Si", 0.9283, 0.9081, 0.4084], ["Si", 0.7917, 0.7464, 0.7434], ["Al", 0.4283, 0.8326, 0.6246], ["O", 0.0351, 0.7701, 0.8725], ["O", 0.9192, 0.7755, 0.3971], ["O", 0.773, 0.2543, 0.9686], ["O", 0.3494, 0.0404, 0.9688], ["O", 0.9998, 0.5693, 0.9474], ["Si", 0.7286, 0.7573, 0.9726], ["O", 0.043, 0.5895, 0.6169], ["Si", 0.8167, 0.4552, 0.415], ["O", 0.6566, 0.269, 0.7901], ["O", 0.3886, 0.0927, 0.1687], ["Si", 0.0091, 0.1032, 0.7953], ["Si", 0.3637, 0.8199, 0.2313], ["O", 0.8176, 0.9598, 0.3586], ["Si", 0.9481, 0.6758, 0.9007], ["O", 0.8702, 0.7373, 0.006], ["Si", 0.1525, 0.5616, 0.6877], ["O", 0.1464, 0.1027, 0.4559], ["O", 0.8668, 0.6537, 0.8023], ["O", 0.8763, 0.4894, 0.5285], ["O", 0.3815, 0.8301, 0.8997], ["O", 0.0322, 0.9578, 0.3443], ["O", 0.7011, 0.4057, 0.4534], ["Si", 0.17, 0.3777, 0.4282], ["O", 0.0754, 0.4086, 0.5155], ["Si", 0.4805, 0.5521, 0.3787], ["O", 0.4539, 0.322, 0.8112], ["O", 0.2998, 0.7022, 0.2376], ["O", 0.5927, 0.5289, 0.5965], ["Si", 0.3467, 0.7577, 0.0074], ["O", 0.6934, 0.9983, 0.1918], ["O", 0.0549, 0.8274, 0.0702], ["O", 0.768, 0.0463, 0.9948], ["O", 0.5911, 0.623, 0.3812], ["O", 0.9681, 0.3233, 0.1622], ["Si", 0.5883, 0.6302, 0.6791], ["Si", 0.8506, 0.146, 0.9618], ["O", 0.3627, 0.8491, 0.1019], ["O", 0.8746, 0.8857, 0.1654], ["O", 0.0764, 0.8275, 0.6122], ["Si", 0.3497, 0.5945, 0.1742], ["Si", 0.2496, 0.41, 0.0543], ["O", 0.4475, 0.5488, 0.2504], ["Al", 0.0391, 0.2766, 0.0485], ["Si", 0.5404, 0.2658, 0.7253], ["Si", 0.1897, 0.7635, 0.6136], ["O", 0.7308, 0.8007, 0.8487], ["O", 0.3934, 0.615, 0.4566], ["O", 0.1074, 0.339, 0.3211], ["O", 0.2032, 0.6904, 0.5026], ["Si", 0.316, 0.9486, 0.8827], ["O", 0.5509, 0.0226, 0.037], ["O", 0.1814, 0.3017, 0.0764], ["Si", 0.9845, 0.2995, 0.2868], ["Si", 0.2665, 0.156, 0.4768], ["O", 0.2677, 0.4948, 0.1562], ["O", 0.3736, 0.3936, 0.0057], ["O", 0.1097, 0.4805, 0.7785], ["O", 0.2522, 0.2872, 0.477], ["Si", 0.7045, 0.3351, 0.8937], ["Si", 0.2726, 0.5783, 0.493], ["O", 0.3454, 0.9972, 0.7655], ["Si", 0.4653, 0.328, 0.9434], ["Si", 0.4395, 0.0925, 0.047], ["O", 0.7556, 0.4523, 0.8726], ["O", 0.017, 0.5868, 0.4003], ["O", 0.2194, 0.7269, 0.9872], ["O", 0.8851, 0.1229, 0.8337], ["O", 0.5877, 0.392, 0.9569], ["O", 0.7059, 0.6929, 0.6633], ["O", 0.3118, 0.9244, 0.2904], ["O", 0.8705, 0.8327, 0.6884], ["Si", 0.5904, 0.4198, 0.5247], ["Si", 0.1265, 0.8146, 0.9578], ["O", 0.9623, 0.1541, 0.0266], ["O", 0.9505, 0.6862, 0.2084], ["O", 0.4759, 0.2111, 0.002], ["O", 0.1922, 0.6838, 0.7216], ["O", 0.3225, 0.1164, 0.5884], ["Si", 0.772, 0.9096, 0.2477], ["O", 0.1863, 0.92, 0.9054], ["Si", 0.0032, 0.5186, 0.5153], ["Al", 0.6444, 0.534, 0.9075], ["O", 0.4974, 0.4323, 0.4308], ["Si", 0.0758, 0.4659, 0.9054], ["O", 0.4794, 0.9598, 0.6072], ["Si", 0.9233, 0.656, 0.3371], ["O", 0.1108, 0.17, 0.8158], ["O", 0.1904, 0.485, 0.9649], ["O", 0.5719, 0.5869, 0.8012], ["O", 0.0132, 0.3583, 0.9347], ["Si", 0.0838, 0.0804, 0.3398], ["O", 0.4858, 0.8045, 0.2742], ["O", 0.2367, 0.4895, 0.4027], ["Si", 0.3069, 0.0555, 0.2658], ["O", 0.4964, 0.7171, 0.6473], ["O", 0.0083, 0.9932, 0.7263], ["O", 0.2918, 0.8421, 0.6166], ["O", 0.4988, 0.1432, 0.7088], ["Si", 0.9427, 0.7846, 0.1219], ["O", 0.6803, 0.8541, 0.0432], ["O", 0.2538, 0.518, 0.6117], ["Al", 0.6, 0.7356, 0.304], ["O", 0.6768, 0.6414, 0.9947], ["O", 0.719, 0.7923, 0.2699], ["Si", 0.973, 0.9001, 0.6422], ["O", 0.8192, 0.5711, 0.3428], ["O", 0.5579, 0.3214, 0.6068], ["O", 0.8878, 0.3616, 0.3553], ["Si", 0.4106, 0.056, 0.665], ["O", 0.3992, 0.6455, 0.057], ["O", 0.988, 0.1683, 0.3178], ["Si", 0.673, 0.9866, 0.0619], ["O", 0.1783, 0.0825, 0.2454], ["O", 0.344, 0.1188, 0.3754]]}, "structure_after_r2scan": {"lattice_angstrom": [[12.366, -0.078, 0.463], [-0.078, 12.002, 0.339], [0.463, 0.339, 12.545]], "sites_fractional": [["O", 0.9132, 0.9499, 0.5254], ["Si", 0.9195, 0.9098, 0.4055], ["Si", 0.8113, 0.7525, 0.7546], ["Al", 0.4409, 0.845, 0.6186], ["O", 0.0432, 0.7749, 0.8801], ["O", 0.9058, 0.7755, 0.3986], ["O", 0.7689, 0.2469, 0.9595], ["O", 0.368, 0.0406, 0.9543], ["O", 0.0072, 0.5684, 0.9604], ["Si", 0.7351, 0.7507, 0.9777], ["O", 0.0302, 0.5803, 0.6183], ["Si", 0.8145, 0.4474, 0.4266], ["O", 0.6428, 0.2569, 0.7978], ["O", 0.3875, 0.0763, 0.1613], ["Si", 0.0213, 0.1123, 0.7808], ["Si", 0.3525, 0.811, 0.2284], ["O", 0.8215, 0.9725, 0.3488], ["Si", 0.9555, 0.6761, 0.911], ["O", 0.872, 0.7324, 0.0152], ["Si", 0.1411, 0.5707, 0.6808], ["O", 0.1489, 0.0901, 0.4577], ["O", 0.878, 0.6547, 0.8179], ["O", 0.8705, 0.473, 0.5367], ["O", 0.3863, 0.8253, 0.9045], ["O", 0.0343, 0.9526, 0.3471], ["O", 0.6951, 0.4004, 0.4631], ["Si", 0.1648, 0.3801, 0.4221], ["O", 0.0715, 0.4014, 0.5167], ["Si", 0.4719, 0.5444, 0.3728], ["O", 0.4464, 0.3268, 0.8284], ["O", 0.2916, 0.6884, 0.246], ["O", 0.6097, 0.555, 0.5853], ["Si", 0.3404, 0.7513, 0.0129], ["O", 0.6932, 0.0015, 0.1854], ["O", 0.053, 0.8278, 0.0722], ["O", 0.7723, 0.0329, 0.9858], ["O", 0.5841, 0.612, 0.3484], ["O", 0.9657, 0.3168, 0.1724], ["Si", 0.608, 0.645, 0.6773], ["Si", 0.8529, 0.1423, 0.9598], ["O", 0.3418, 0.8447, 0.1022], ["O", 0.8696, 0.8854, 0.164], ["O", 0.0938, 0.8637, 0.5878], ["Si", 0.3386, 0.58, 0.1828], ["Si", 0.244, 0.4027, 0.0603], ["O", 0.4271, 0.5222, 0.2569], ["Al", 0.0322, 0.2697, 0.0571], ["Si", 0.5293, 0.2722, 0.7391], ["Si", 0.194, 0.7801, 0.5916], ["O", 0.7461, 0.8072, 0.8575], ["O", 0.39, 0.6212, 0.4455], ["O", 0.1023, 0.3528, 0.3193], ["O", 0.1974, 0.7028, 0.4878], ["Si", 0.3251, 0.9463, 0.8813], ["O", 0.5548, 0.0068, 0.0357], ["O", 0.1727, 0.2913, 0.0817], ["Si", 0.9848, 0.2997, 0.2946], ["Si", 0.2668, 0.1504, 0.4691], ["O", 0.2514, 0.4863, 0.1592], ["O", 0.3731, 0.3859, 0.0238], ["O", 0.1118, 0.4944, 0.7858], ["O", 0.2473, 0.2838, 0.4574], ["Si", 0.6998, 0.3268, 0.8861], ["Si", 0.2656, 0.5881, 0.4828], ["O", 0.3462, 0.9842, 0.7567], ["Si", 0.4657, 0.3274, 0.9547], ["Si", 0.4462, 0.0803, 0.0421], ["O", 0.7545, 0.4446, 0.8497], ["O", 0.0111, 0.5877, 0.4072], ["O", 0.2162, 0.7187, 0.9909], ["O", 0.902, 0.1283, 0.8358], ["O", 0.5883, 0.3913, 0.9553], ["O", 0.7305, 0.704, 0.6745], ["O", 0.3026, 0.912, 0.2944], ["O", 0.9014, 0.8386, 0.7032], ["Si", 0.5884, 0.4365, 0.5344], ["Si", 0.1298, 0.8134, 0.9628], ["O", 0.9503, 0.1516, 0.0339], ["O", 0.9466, 0.6843, 0.2158], ["O", 0.4873, 0.2058, 0.0073], ["O", 0.1734, 0.6991, 0.7009], ["O", 0.3193, 0.1191, 0.5808], ["Si", 0.7706, 0.9189, 0.2497], ["O", 0.1956, 0.9229, 0.9131], ["Si", 0.9959, 0.5108, 0.5206], ["Al", 0.6509, 0.5316, 0.8969], ["O", 0.4933, 0.4368, 0.451], ["Si", 0.0833, 0.4671, 0.9121], ["O", 0.486, 0.9792, 0.5969], ["Si", 0.9189, 0.6554, 0.3451], ["O", 0.1285, 0.1611, 0.8079], ["O", 0.1979, 0.4782, 0.9636], ["O", 0.5808, 0.589, 0.7955], ["O", 0.0186, 0.3548, 0.9417], ["Si", 0.0883, 0.0767, 0.3468], ["O", 0.4784, 0.8008, 0.2498], ["O", 0.2316, 0.4977, 0.3998], ["Si", 0.307, 0.0468, 0.2663], ["O", 0.523, 0.7399, 0.6475], ["O", 0.0079, 0.0303, 0.6868], ["O", 0.3102, 0.8377, 0.591], ["O", 0.4782, 0.1557, 0.7106], ["Si", 0.9383, 0.7827, 0.1252], ["O", 0.682, 0.8386, 0.0559], ["O", 0.2426, 0.5274, 0.6031], ["Al", 0.5902, 0.7406, 0.2906], ["O", 0.6829, 0.6293, 0.988], ["O", 0.709, 0.8055, 0.2906], ["Si", 0.9815, 0.9198, 0.6266], ["O", 0.8159, 0.5687, 0.3575], ["O", 0.5523, 0.3473, 0.6307], ["O", 0.8854, 0.3558, 0.3649], ["Si", 0.4064, 0.0643, 0.6578], ["O", 0.3934, 0.6391, 0.066], ["O", 0.9948, 0.1675, 0.3342], ["Si", 0.6752, 0.9759, 0.0622], ["O", 0.1836, 0.0855, 0.2498], ["O", 0.3462, 0.1096, 0.3689]]}, "notes_on_the_results": {"known_limit": "Against 12 measured cases on GaN and SiC, ten of this method's conduction edges were within about 0.8 eV, as often high as low. MgO's was about 3 eV too low, and that of an oxide of Al and Ti 1.5 eV too high. So a change in the barrier for electrons between insulators was no better than predicting none. "}, "run_times": ["r²SCAN and HSE06 on the channel's crystal in our DFT code (4 atoms): 11 s on 16 vCPUs (Intel Xeon).", "melt, quench and vibrations of the glass with PET-MAD, 6 runs (118 atoms): 2,426 to 2,746 s each on 4 vCPUs (AMD EPYC).", "r²SCAN relaxation of the glass in our DFT code, 6 runs (118 atoms): 82 to 181 s each on 16 vCPUs (AMD EPYC, Intel Xeon).", "levels of the glass in our DFT code, once with HSE06 and twice with dielectric-dependent PBE0, 6 runs (118 atoms): 219 to 574 s each on 16 vCPUs (AMD EPYC, Intel Xeon).", "melt and quench of the insulator on the channel with PET-MAD, 10 runs (298 atoms): 605 to 1,744 s each on 16 vCPUs (AMD EPYC, Intel Xeon).", "r²SCAN relaxation of the stack in our DFT code, 10 runs (388 atoms): 229 to 1,072 s each on 16 vCPUs (AMD EPYC, Intel Xeon)."]}